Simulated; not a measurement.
{"material": "amorphous Hf₉₀Al₁₀ oxide", "nominal_atomic_percent": {"Al": 3.39, "Hf": 30.51, "O": 66.1}, "how_its_cells_were_made": "The learned potential PET-MAD-S 1.6 cooled 6 melts of about 100 atoms (starting temperature 4000 to 4500 K) at 96 to 260 K/ps, with its pressure corrected to DFT's, to 45% of their starting temperature, and then to 300 K in a few ps. VASP, in r²SCAN+rVV10 without spin, then relaxed each glass's atoms and volume at 0 K. Springs kept the hot anions from pairing. So fast a quench leaves more disorder than a real glass has, and the composition may really crystallise or unmix.", "cells": 6, "density": {"method": "The volume that VASP's r²SCAN+rVV10 gave after the learned potential's quench.", "known_error": "It was 4% from the measured density (root mean square) in 45 oxide glasses and dense films.", "g_per_cm3": 8.97}, "thermal_conductivity": {"method": "Calculated by the harmonic theory of Allen and Feldman, in r²SCAN+rVV10 without spin, by our plane-wave PAW DFT code. That relaxed each cell's atoms again at its volume, to 0.003 eV/Å, and found its force constants by perturbation theory, at 500 eV and Γ. They were interpolated to 4×4×4 wavevectors, with the long-ranged forces of the Born charges. A mode's diffusivity sums its couplings to the others by the heat flux, and we gave that sum's delta function a Gaussian's standard deviation of 1.1 to 1.2 meV, which is four spacings of the lower half of the modes. The modes have Bose–Einstein statistics, and the structure is frozen at every temperature. Anharmonicity, the long free paths of sound waves, any electrons' heat and a film's interfaces are left out.", "known_error": "It usually reads low, and it failed its check on films. For about 55 bulk oxide glasses at room temperature, it gave a median 0.8 of the measured value, and 0.65 to 1.1 for eight in ten. About a quarter of those were measured as diffusivities, which we multiplied by our own heat capacities. For 19 oxide and nitride films the median was 0.8 too, but that range was 0.5 to 1.6, and it predicted the changes between one laboratory's films no better than assuming none. In–Zn and In–Ga–Zn oxides read 0.45 to 0.75, and no oxide of Hf or Zr could be checked. Other temperatures are nearly unchecked, and the cold values can be much lower still, as Si₃N₄'s was at 100 K.", "numerical_tests": "In tests on three to fourteen oxide cells each, other k-points, a higher cutoff or HSE06 moved the value at 300 K by under 2%. Twice the atoms moved Al₂O₃'s by 2%, and SiO₂'s by −1 ± 8%. VASP's force constants, with our own sum, agreed within 3% in two cells.", "cautions": ["Some of these results are doubtful; see the notes after them."], "at_300_k_w_per_m_k": 0.842, "its_standard_error_over_the_cells": 0.03, "by_cell_at_300_k_w_per_m_k": {"1": 0.833, "2": 0.827, "3": 0.752, "4": 0.969, "5": 0.882, "6": 0.786}, "thermal_diffusivity_at_300_k_mm2_per_s": 0.331, "by_temperature_w_per_m_k": {"100 K": 0.408, "150 K": 0.564, "200 K": 0.686, "250 K": 0.776, "300 K": 0.842, "400 K": 0.925, "500 K": 0.972, "600 K": 1.0}, "notes_on_the_results": {"cautions": ["In cell 6, some interpolated modes away from Γ are imaginary, and are left out."]}}, "minimum_thermal_conductivity": {"method": "Cahill and Pohl's formula, for comparison, with the speeds of sound from Voigt's averages of VASP's r²SCAN+rVV10 elastic constants. For those a learned potential proposed how the ions follow a strain.", "known_error": "For about 75 oxides and nitrides, the value at 300 K was a median 1.0 times the measured one, and 0.7 to 1.6 for eight in ten. Such cells' Young's moduli average about a fifth under the measured ones, so the speeds are probably a tenth low.", "longitudinal_and_transverse_speeds_km_per_s": [4.78, 2.52], "at_300_k_w_per_m_k": 0.93, "at_high_temperature_w_per_m_k": 1.0}, "thermodynamics": {"method": "Our harmonic sums over the same r²SCAN+rVV10 modes of our DFT code, at constant volume.", "known_error": "They weren't checked against measurements. They leave out anharmonicity, expansion, the glass transition and the configurational entropy.", "heat_capacity_j_per_g_k": {"100 K": 0.118, "150 K": 0.176, "200 K": 0.222, "250 K": 0.257, "300 K": 0.283, "400 K": 0.316, "500 K": 0.336, "600 K": 0.347}, "vibrational_entropy_at_300_k_j_per_k_and_mole_of_atoms": 19.9, "zero_point_energy_mev_per_atom": 69.4}, "vibrations": {"method": "Our sums over the same harmonic r²SCAN+rVV10 modes and Allen–Feldman diffusivities of our DFT code, with the cells pooled. A participation ratio is 1 where all atoms share a mode's energy equally.", "known_error": "They weren't checked against measurements. In four cells of various glasses, VASP's wavenumbers agreed within about 5 cm⁻¹ (root mean square). So small a cell describes the lowest band poorly, and overstates a localised mode's participation ratio.", "columns": ["per cent of the modes", "their mean diffusivity in mm²/s", "per cent of the conductivity at 300 K", "their mean participation ratio at Γ", "per cent of the infrared intensity at Γ, by the Born charges of every cell"], "by_wavenumber_per_cm": {"0 to 50": [1.8, 0.792, 5.7, 0.18, 0.1], "50 to 100": [8.1, 0.453, 14.7, 0.23, 0.7], "100 to 150": [10.0, 0.385, 15.0, 0.26, 1.4], "150 to 200": [8.6, 0.338, 11.1, 0.31, 2.8], "200 to 250": [8.0, 0.258, 7.6, 0.36, 6.4], "250 to 300": [6.7, 0.275, 6.5, 0.35, 10.9], "300 to 350": [6.5, 0.292, 6.3, 0.33, 14.2], "350 to 400": [6.5, 0.303, 6.2, 0.34, 12.1], "400 to 450": [6.7, 0.296, 5.7, 0.34, 11.6], "450 to 500": [7.1, 0.293, 5.5, 0.33, 9.9], "500 to 550": [6.4, 0.284, 4.4, 0.32, 8.9], "550 to 600": [5.6, 0.28, 3.5, 0.3, 6.4], "600 to 650": [4.4, 0.296, 2.6, 0.27, 4.2], "650 to 700": [3.7, 0.311, 2.1, 0.28, 2.8], "700 to 750": [3.6, 0.281, 1.6, 0.26, 2.8], "750 to 800": [3.3, 0.227, 1.1, 0.19, 2.4], "800 to 850": [2.0, 0.136, 0.3, 0.1, 1.5], "850 to 900": [0.8, 0.068, 0.1, 0.05, 0.7], "900 to 950": [0.1, 0.018, 0.0, 0.02, 0.1], "950 to 1000": [0.1, 0.016, 0.0, 0.02, 0.1]}}, "dielectric_response": {"method": "Perturbation theory in r²SCAN+rVV10 by our DFT code, on a shifted 2×2×2 mesh, with the ions' part from the harmonic modes at Γ. One soft mode can dominate that part in a cell, so these are medians over every cell.", "known_error": "These weren't themselves checked against measurements. In 356 oxide cells both constants were a median 2% above those of a method in VASP, whose static constant erred by about 25% against measured oxides. That one was 1.6 to 1.8 times too high for five of nine films with much La or Zr, and only 0.4 to 0.6 of the four highest measured constants, those of Nb₂O₅, SrTa₂O₆, LaLuO₃ and a bismuth borate.", "electronic_dielectric_constant": 4.22, "static_dielectric_constant": 18.5, "mean_born_charges_e": {"Al": 2.98, "Hf": 4.97, "O": -2.46}}, "notes_on_the_results": {"remarks": ["1 of the 6 melts showed Bragg peaks at first, and ended amorphous only when cooled again, faster."]}, "run_times": ["r²SCAN+rVV10 relaxation, perturbation theory with a field and Allen–Feldman sums in our DFT code, 6 runs (98 to 103 atoms): 719 to 1,087 s each on 16 vCPUs (AMD EPYC)."]}